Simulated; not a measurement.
{"formula": "Cs5V2S6", "space_group": "C2/c", "property": "relaxed structure and formation energy", "method": {"name": "r²SCAN+rVV10", "program": "dft", "known_error": "On compounds with a large volume per atom in our tests, it missed measured formation enthalpies by 0.06 eV per atom and volumes by 1.7% on average. Its competing phases and elements may have used any of our builds. Put on one zero, their energies agreed within 0.13 meV per atom in nine of ten, but about one magnetic run in fifty ended in another state."}, "notes": ["A learned potential took the relaxation's first steps, and DFT finished it. No distortion of lower symmetry was looked for, except any that an order of spins or orbitals brings, so the crystal may be unstable against one.", "The hull is built from a list of measured and predicted phases of these elements, in the same method. Most of those were relaxed by a learned potential and then loosely by DFT, which in a few left the potential's cell as it was.", "In our tests the cohesive energies of 22 transition metals missed by 0.4 eV per atom on average, and a compound carries its elements' errors in proportion.", "A label such as Cs1 counts that element's sites, in the structure's order.", "The formation energy is relative to bcc Cs, bcc V and orthorhombic S₈.", "Our list of phases has no other structure of this formula, so none was compared.", "Without a U, the gap in r²SCAN+rVV10 of a compound with moments on an open d shell can be several times too narrow.", "r²SCAN+rVV10 can choose the wrong magnetic order, or give one to a crystal that really has none."], "caution": "Some of these results are doubtful; see the notes after them.", "values": {"formation_energy_eV_per_atom": -1.396, "energy_above_hull_meV_per_atom": 1, "cohesive_energy_eV_per_atom": 3.87, "band_gap_eV": 0.58, "gap_is_direct": true, "least_direct_gap_eV": 0.58, "density_g_per_cm3": 3.39, "volume_Å3_per_atom": 36.08, "magnetic_order": "antiferromagnetic", "kind_of_order_is_decided_in_this_method": false, "net_moment_μB_per_formula_unit": 0.0, "dimensions_of_bonding": 3, "is_polar": false, "nearest_neighbours_Å": {"V–S": 2.2, "Cs–S": 3.36}, "neighbours": {"Cs1": "6 S (2 at 3.47, 2 at 3.50 and 2 at 4.07 Å)", "Cs2": "6 S at 3.51 to 3.77 Å [2 more S at 4.47 to 4.54 Å]", "Cs3": "5 S at 3.36 to 3.45 Å", "V": "4 S at 2.20 to 2.28 Å and 1 V at 2.82 Å [VS₄ tetrahedron, angles 103 to 112°]", "S1 and S2": "1 V at 2.20 to 2.22 Å and 5 Cs at 3.36 to 3.55 Å", "S3": "2 V at 2.27 and 2.28 Å (77° apart) and 4 Cs at 3.45 to 4.07 Å"}, "lowest_mixture_of_other_formulas": [{"formula": "Cs4VS4", "space_group": "P4_2/nmc", "share_of_atoms": 0.692, "formation_energy_eV_per_atom": -1.389, "structure_is_from": "Alexandria"}, {"formula": "Cs3VS4", "space_group": "Pnma", "share_of_atoms": 0.205, "formation_energy_eV_per_atom": -1.453, "structure_is_from": "the Materials Project"}, {"formula": "VS", "space_group": "P6_3/mmc", "share_of_atoms": 0.103, "formation_energy_eV_per_atom": -1.338, "structure_is_from": "the Materials Project"}], "energy_above_that_mixture_meV_per_atom": 1}, "structure": {"cell": {"a": 13.096, "b": 8.241, "c": 17.796, "beta": 102.35}, "sites": [["Cs", "4e", 0, 0.0938, 0.25], ["Cs", "8f", 0.0653, 0.2451, 0.9975], ["Cs", "8f", 0.1617, 0.4366, 0.7179], ["V", "8f", 0.23, 0.3457, 0.4327], ["S", "8f", 0.0733, 0.4246, 0.3735], ["S", "8f", 0.1515, 0.0673, 0.6301], ["S", "8f", 0.2308, 0.07, 0.443]], "relaxed_in": "r²SCAN+rVV10", "before_relaxation": {"source": "a guess, made by putting other elements into another crystal's structure, and relaxing or resizing it with learned potentials", "space_group": "C2/c", "cell": {"a": 13.405, "b": 8.569, "c": 17.621, "beta": 102.6}, "sites": [["Cs", "4e", 0, 0.1065, 0.25], ["Cs", "8f", 0.0635, 0.2412, 0.9971], ["Cs", "8f", 0.1572, 0.4272, 0.7207], ["V", "8f", 0.2298, 0.3413, 0.4356], ["S", "8f", 0.0758, 0.4222, 0.3788], ["S", "8f", 0.1562, 0.0723, 0.6287], ["S", "8f", 0.2279, 0.0757, 0.4393]]}}, "notes_on_the_results": {"notes": ["Through its 4 S, V shares an edge with 1 V. That count leaves out Cs.", "The magnetic order is undecided, since the lowest states are too close to rank with confidence.", "In its magnetic order, a distortion shifts atoms by up to 0.06 Å, which is averaged out in the structure that is given. Before that averaging, half of V has 4 S at 2.22 to 2.30 Å and half has 4 S at 2.17 to 2.26 Å.", "The band gap is direct, at the zone-boundary point k = (0.5, 0.5, 0). The conduction bands are as low at the zone-boundary point k = (0, 0, 0.5), to within 0.01 eV. Here k is in the reciprocal axes of the conventional cell."]}, "run_times": {"relaxation_and_ground_state": ["The learned potential PET-OMat, first guess at the structure, which DFT may not use (26 atoms): 14 s on 4 vCPUs (AMD EPYC).", "r²SCAN+rVV10 single point, 21 runs: from 8 s (26 atoms, 24 k-points, light settings) to 2.5 min (52 atoms, 18 k-points, spin-polarised, light settings) on 16 vCPUs (Intel Xeon), summing to 18 min.", "r²SCAN+rVV10 relaxation, 12 runs (spin-polarised): from 39 s (26 atoms, 24 k-points, 2 steps) to 10 min (26 atoms, 50 k-points, 9 steps) on 16 vCPUs (Intel Xeon), summing to 33 min.", "r²SCAN+rVV10 single point, 2 runs (26 atoms, spin-polarised): 64 s (15 k-points) and 2.0 min (24 k-points, light settings) on 16 vCPUs (Intel Xeon).", "r²SCAN+rVV10 relaxation (26 atoms, 50 k-points, spin-polarised, 12 steps): 20 min on 16 vCPUs (Intel Xeon).", "r²SCAN+rVV10 single point with band energies, 2 runs (26 atoms, 50 k-points, spin-polarised): 3.1 min (bands at 75 k-points) and 4.1 min (bands at 112 k-points) on 16 vCPUs (Intel Xeon).", "Together these used 22 vCPU-hours."]}}